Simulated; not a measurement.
{"formula": "MnSi", "space_group": "P2_13", "property": "relaxed structure and ground state", "method": {"name": "r²SCAN", "program": "dft", "in_general": "The crystal is relaxed with density functional theory in a plane-wave PAW code, using r²SCAN, a meta-GGA functional, with spin. DFT starts from a learned potential's guess (PET-MAD or PET-OMat) where that lies near the starting structure, and from the starting structure too where the guess goes far. A few collinear magnetic orders are tried wherever a moment survives, and the relaxation keeps the starting symmetry unless such an order lowers it. All this is at 0 K, for perfectly ordered crystals, without zero-point energy, spin–orbit coupling, a Hubbard U or long-range dispersion forces.", "caveats": ["In our tests r²SCAN made most magnetic metals' net moments too large, a few by over half. A weak moment can be several times too large, and even a large one may not be real."]}, "notes": ["In our tests r²SCAN made most magnetic metals' net moments too large, a few by over half. A weak moment can be several times too large, and even a large one may not be real."], "values": {"volume_Å3_per_atom": 11.82, "density_g_per_cm3": 5.83, "formation_energy_eV_per_atom": -0.332, "cohesive_energy_eV_per_atom": 4.28, "band_gap_eV": 0.0, "magnetic_order": "ferromagnetic", "net_spin_moment_μB_per_formula_unit": 2.02, "largest_atomic_spin_moment_μB": 2.19}, "structure": {"cell": {"a": 4.556}, "sites": [["Mn", "4a", 0.1109, 0.1109, 0.1109], ["Si", "4a", 0.4047, 0.4047, 0.4047]], "relaxed_in": "r²SCAN", "starting_structure": "a measured one from the Crystallography Open Database", "before_relaxation": {"space_group": "P2_13", "cell": {"a": 4.556}, "sites": [["Mn", "4a", 0.1119, 0.1119, 0.1119], ["Si", "4a", 0.4038, 0.4038, 0.4038]]}}, "measured": ["Measured at an unlisted temperature: a = 4.556 Å (Jørgensen and Rasmussen, Powder Diffraction, 1991; COD 9013972). The relaxed volume is the same. In the measured cell, the relaxed fractional coordinates put every atom within 0.01 Å of its measured place."], "notes_on_the_results": {"notes": ["Relaxed MnSi: space group P2_13, 8 atoms in the primitive cell, 11.82 Å³ per atom, 5.83 g/cm³", "Neighbours: Mn has 7 Si (1 at 2.32, 3 at 2.40 and 3 at 2.53 Å) and 6 Mn at 2.80 Å. Si has 7 Mn (1 at 2.32, 3 at 2.40 and 3 at 2.53 Å). The shortest Si–Si distance is 2.82 Å.", "Formation energy: −0.332 eV per atom, from antiferromagnetic δ-Mn (space group Im-3m, lower in r²SCAN than its usual form) and Si (space group Fd-3m).", "Cohesive energy: 4.28 eV per atom, from free atoms. The elements' own are Mn 3.23, Si 4.67. The calculated values leave out spin–orbit coupling, which lowers the cohesive energy of this crystal by 0.01 eV per atom, to 4.27. That estimate has only the changes in the elements' own cohesive energies.", "Magnetism: ferromagnetic, with a net moment of 2.02 μB per formula unit (μ₀M = 0.997 T). The moments within atomic spheres, whose radii are about 0.4 of each atom's shortest bond and so grow with it, are Mn 2.19, Si −0.13 μB.", "This is the lowest state found from 14 collinear starts. On the structure relaxed from parallel spins, rougher runs with fewer k-points give the states these energies in meV per Mn, by the share of Mn–Mn pairs that are opposed: parallel, 0; 1/3 at 2.80 Å and 2/3 at 4.40 Å, +68; 1/3 at 2.80 Å and 1/3 at 4.40 Å, +81; half at 2.80 Å and half at 4.40 Å (2.0 μB on only 3/4 of the Mn), +124. With each relaxed and with the full k-points, the best other state lies 59 meV per Mn higher. The list leaves out further states, from +172 up.", "Band gap (r²SCAN): none, so it is a metal. Its electrons could fill whole bands, but these overlap the next by at least 1.54 eV. The density of states at the Fermi level, averaged over about 0.1 eV, is 0.25 per eV per atom. Its spin polarisation is 67%, in favour of the minority spin."]}, "run_times": {"this_calculation": ["r²SCAN single point, 5 runs (8 atoms): from 4 s (432 k-points, light settings) to 45 s (1,024 k-points, spin-polarised) on 4 vCPUs (Intel Xeon), summing to 99 s.", "r²SCAN single point, 12 runs (spin-polarised): from 14 s (8 atoms, 432 k-points, light settings) to 2.5 min (16 atoms, 216 k-points, light settings) on 16 vCPUs (Intel Xeon), summing to 9.8 min.", "r²SCAN relaxation, 3 runs (spin-polarised): from 27 s (8 atoms, 432 k-points, 5 steps) to 3.9 min (16 atoms, 200 k-points, 5 steps) on 16 vCPUs (Intel Xeon), summing to 7.7 min.", "r²SCAN single point with band energies (8 atoms, 1,024 k-points, bands at 121 k-points, spin-polarised): 44 s on 16 vCPUs (Intel Xeon).", "Together these used 5.0 vCPU-hours."]}}